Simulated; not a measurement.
{"formula": "SmRh3C", "space_group": "Pm-3m", "property": "surface energy and work function", "of": {"face": "(1 1 0)", "termination": "half a plane of Rh, with SmRhC at 1.48 Å beneath it as cut"}, "method": {"name": "r²SCAN on a slab", "program": "our DFT code", "known_error": "In our r²SCAN tests, work functions were 0.2 eV too low on average and up to 0.7 (37 faces of 16 crystals), and five elements' mean surface energies within 21% of measurement; compounds' are untested."}, "notes": ["The surface stress is rough: in our test on one face of a metal, it went from 0.8 to 1.9 N/m with the mesh and the thickness.", "The cut leaves half of one plane on each side, and a face that ends in a whole plane can have very different values.", "The cut breaks 24.3 Rh–Rh (2.96 Å), 24.3 Sm–Rh (2.96 Å) and 8.1 Rh–C (2.09 Å) bonds per nm², for the two new faces together.", "The slab is bare and stoichiometric. A learned potential (PET-OMat) chose its cut and starting positions, from which r²SCAN relaxed it. A reconstruction may have been missed, and no other thickness was tried.", "The remaining notes are on the crystal's structure and ground state.", "Sm is calculated as trivalent, with its 4f electrons held in the core, so their moment and levels are left out. Its PAW file is pslibrary's, regenerated with an added f projector that was set by agreement with VASP."], "structure": {"cell": {"a": 4.18}, "sites": [["Sm", "1a", 0, 0, 0], ["Rh", "3c", 0, 0.5, 0.5], ["C", "1b", 0.5, 0.5, 0.5]], "relaxed_in": "r²SCAN", "starting_structure": "a calculated one from the Materials Project", "slab": {"atoms": 50, "thickness_A": 14.8, "surface_cell": {"a": 5.91, "b": 8.36, "gamma": 90.0}}}, "values": {"surface_energy_J_per_m2": 1.88, "work_function_eV": 3.67, "tensile_surface_stress_averaged_over_directions_N_per_m": 2.2, "outer_atoms_move_out_from_slab_middle_A": {"Rh": -0.23}}, "ground_state": {"method": "r²SCAN", "program": "our DFT code", "energy_above_hull_meV_per_atom": 0, "magnetic_order_without_4f_moments": "none"}, "notes_on_the_results": {"notes": ["Another cut of this face gives 2.13 J/m², as the mean of its two sides."]}, "run_times": {"this_property": ["The learned potential PET-OMat, first guess at the structure, which DFT may not use (5 atoms): 7 s on 4 vCPUs (AMD EPYC).", "The learned potential PET-OMat, screening and relaxations of candidate slabs, 3 runs (at most 112 atoms): from 27 s (1 face) to 96 s (7 faces) on 16 vCPUs, summing to 2.6 min.", "Our DFT code, r²SCAN relaxation in a fixed cell, 5 runs (cell with vacuum): from 21 s (20 atoms, 81 k-points, 5 steps) to 2.2 min (60 atoms, 28 k-points, 6 steps) on 16 vCPUs (AMD EPYC), summing to 5.1 min.", "Our DFT code, r²SCAN single point, 7 runs: from 18 s (10 atoms, 1,540 k-points) to 1.8 min (60 atoms, 60 k-points, cell with vacuum) on 16 vCPUs (AMD EPYC), summing to 5.1 min.", "Our DFT code, r²SCAN single point, 3 runs (5 atoms): from 17 s (2,704 k-points) to 39 s (2,700 k-points) on 4 vCPUs (AMD EPYC), summing to 90 s.", "Together these used 3.5 vCPU-hours.", "These runs were for 5 cuts of its faces together."]}}